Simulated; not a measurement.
{"formula": "ZnV4S8", "space_group": "F-43m", "property": "effective masses", "method": {"name": "r²SCAN without spin–orbit coupling or phonons, as the bare bands' conductivity masses, averaged over each edge's carriers at 300 K", "program": "The DFT code and BoltzTraP2 26.3.1", "known_error": "We have no test on magnets or on bands as narrow as its holes', whose masses depend strongly on the functional, and whose real carriers often hop as small polarons."}, "notes": ["The distance to the next band is the least at one k-point, among the states within 0.1 eV of the edge.", "A density-of-states mass is that of one band with both spins which would hold as many carriers.", "Spin–orbit coupling splits a degenerate valence top, and in our tests on nine cubic crystals made the holes' density-of-states mass 1.8 times lighter.", "The moments are held in their order, which a real crystal may have lost at 300 K. Another order, even of nearly the same energy, can halve or double a heavy mass.", "The remaining notes are on the crystal's structure and ground state.", "r²SCAN can choose the wrong magnetic order, or give one to a crystal that really has none."], "caution": "Some of these results are doubtful; see the notes after them.", "values": {"electron_mass_mₑ": 0.78, "electron_density_of_states_mass_mₑ": 0.73, "effective_density_of_conduction_states_at_300_K_per_cm3": 1.6e+19, "conduction_bottom_at": "Γ", "distance_to_the_next_conduction_band_of_its_spin_eV": 0.0, "distance_to_the_conduction_bottom_of_the_other_spin_eV": 0.19, "hole_mass_mₑ": 4.5, "hole_density_of_states_mass_mₑ": 12, "effective_density_of_valence_states_at_300_K_per_cm3": 1e+21, "valence_top_at": "X", "distance_to_the_next_valence_band_of_its_spin_eV": 0.0, "distance_to_the_valence_top_of_the_other_spin_eV": 0.05}, "structure": {"cell": {"a": 9.764}, "sites": [["Zn", "4a", 0, 0, 0], ["V", "16e", 0.3889, 0.3889, 0.3889], ["S", "16e", 0.1358, 0.1358, 0.1358], ["S", "16e", 0.6258, 0.6258, 0.6258]], "relaxed_in": "r²SCAN", "starting_structure": "a calculated one from the Alexandria database"}, "ground_state": {"method": "r²SCAN", "program": "dft", "energy_above_hull_meV_per_atom": 0, "magnetic_order": "ferromagnetic"}, "notes_on_the_results": {"notes": ["Two bands of one spin meet at the conduction bottom, to within 5 meV.", "Two bands of one spin meet at the valence top, to within 5 meV.", "HSE06 puts the valence top at Γ, so the holes' masses may differ from these.", "The gap of these bands, 0.65 eV, is well under HSE06's, 1.44, but HSE06 can overstate the gaps of such compounds, so either may be the nearer.", "The remaining notes are on the crystal's structure and ground state.", "Without a U, the gap in r²SCAN of a compound with moments on an open d shell can be several times too narrow."]}, "run_times": {"this_property": ["r²SCAN single point with band energies (13 atoms, 6×6×6 k-mesh, bands at 16 k-points, spin-polarised): 20 s on 4 vCPUs (AMD EPYC).", "r²SCAN single point with band energies, 5 runs (13 atoms, 6×6×6 k-mesh, spin-polarised): from 22 s (bands at 92 k-points) to 47 s (bands at 320 k-points) on 16 vCPUs (AMD EPYC), summing to 2.6 min.", "BoltzTraP2, band interpolation and Boltzmann transport (13 atoms, 16 bands, 438 irreducible k-points): 17 s on 4 vCPUs (AMD EPYC).", "Together these used 44 vCPU-minutes."]}}